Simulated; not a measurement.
{"title": "Selective deposition: Ru(EtCp)(NC₄H₄) [(ethylcyclopentadienyl)(pyrrolyl)ruthenium] on a layer of the inhibitor SiMe₂(NMe₂)₂ [bis(dimethylamino)dimethylsilane] on methylated amorphous SiO₂ (a model of SiOCH), with 2.8 Si–CH₃ and 1.4 OH per nm²", "layer": {"each_molecule_binds_by": "SiMe₂(NMe₂)₂ + H* → SiC₄H₁₂N* + C₂H₇N", "molecules_in_the_full_cell": 1, "molecules_per_nm2": 0.7, "note": "The layer is taken as given here, whether or not it would form and last at a process's temperature."}, "notation": "A star marks what is bound to the surface, and an inhibitor's group is written as its formula in square brackets.", "series": [{"series": "Selective deposition: Ru(EtCp)(NC₄H₄) [(ethylcyclopentadienyl)(pyrrolyl)ruthenium] on a layer of SiMe₂(NMe₂)₂ [bis(dimethylamino)dimethylsilane] on each surface", "what_changes": "the surface"}, {"series": "Selective deposition: each precursor on a layer of SiMe₂(NMe₂)₂ [bis(dimethylamino)dimethylsilane] on methylated amorphous SiO₂ (a model of SiOCH), with 2.8 Si–CH₃ and 1.4 OH per nm²", "what_changes": "the precursor"}, {"series": "Selective deposition: Ru(EtCp)(NC₄H₄) [(ethylcyclopentadienyl)(pyrrolyl)ruthenium] on a layer of each inhibitor on methylated amorphous SiO₂ (a model of SiOCH), with 2.8 Si–CH₃ and 1.4 OH per nm²", "what_changes": "the inhibitor"}], "method": {"slab": "The slab was cut from a glass that the learned potential PET-MAD-S 1.6 quenched from the melt, and that r²SCAN+rVV10 relaxed to zero stress. Its lower part is held, and the cut bonds there are capped with H or OH. That potential chose which silanols to condense, and CH₃ then took the place of four of the six OH that were left. One OH lies in the open, and the other is sheltered, on a Si that also bears a CH₃. r²SCAN+rVV10 relaxed that, and found none of a learned potential's annealed forms lower. Learned potentials proposed the layer's packing. For this record DFT relaxed all but the 34 held atoms of the slab's 126 (Si₃₀C₈H₃₁NO₅₆), in a periodic cell of 12.05 by 12.04 Å at 91° (1.45 nm²) that is 27.5 Å high.", "dft": "Plane-wave PAW DFT, with a cutoff of 540 eV (around which the plane waves fade out), the Γ point alone, Gaussian smearing of 0.01 eV and a dipole correction. Each gas is one molecule in a box, at the same cutoff. Structures were converged on r²SCAN+rVV10's own forces, to 0.05 eV/Å, or at worst 0.1, unless a doubt says otherwise, by our optimiser, in which a learned potential only chooses the next point. Each energy is then a single point with a search for lower electronic states, magnetic ones included. The values in HSE06-D3(BJ), optB88-vdW, rev-vdW-DF2 and ωB97M-V are such single points on r²SCAN+rVV10's structures, and not those methods' own minima or saddles.", "search": "The structures were proposed by the potential PET-MAD (PET-MAD-S 1.6, learned from r²SCAN without spin), with D3(BJ) added. For binding, the whole precursor was dropped on the layer from up to 32 starts, and the lowest were briefly annealed with the layer. A reaction's own start counts as bound too, unless the potential's way in to it has a hump that would hinder it. A lower start behind such a hump is noted, or listed as a reaction if it binds by over 1.8 eV. Each search's energies count from the lowest, in DFT, of a few forms of the layer alone, among them any lower one that it had itself made. These reactions were searched, unless a note says otherwise: the sort that is fastest on the clean face and up to two others, at the roomiest places that the layer leaves, and the likeliest of a few sorts of attack on the inhibitor. For each, the precursor was lowered into the layer from up to 32 starts, held with its bonds half made, and annealed. The lowest structures were climbed to saddles, or scanned along those bonds. Where the top was low, the precursor was also drawn back out by stages, to look for a higher point on its way in. DFT then converged the best path's top and its products, but didn't follow the path between them. A saddle has a negative curvature in DFT along the reacting bonds, and may have soft unstable motions besides. Where none was reached, the top is a structure that springs held, without the springs' energy, which can lie above or below the true saddle. Where the way in has a top too, the values are for the one whose free energy at 500 K is estimated to be higher, and each rate takes whichever is higher by its own method and temperature. A second learned potential also annealed some of the best structures, and its structure is used where DFT found that clearly lower. A lower pose or path, or another reaction altogether, may exist.", "warnings": "The optimiser's points go through the program's interface for dynamics, which can warn of a trajectory's energy whenever the search jumps to an unrelated structure. A real change of electronic state at a given structure shows against its single point, and is then listed as a doubt.", "states": "All of these are r²SCAN+rVV10's, unless a key names another method. An atom's number is its place in the cell, and a bonded neighbour is any atom within about 1.3 times the sum of the covalent radii, which at a saddle can be a mere contact. Energies count from the surface before the step, with any arriving gas far away. A slab's gap and edges are those of the whole thin slab at its k-points, surface states and underside included, so they aren't the material's own. The dipole is the whole cell's, and is positive where its positive end is on top. The room above a site is the mean distance to the inhibitors' nearest heavy atom from points 1.5, 3 and 4.5 Å above it, each counted up to 6 Å. Positions are those of the precursor and the atoms that hold it, with the vacuum along +z.", "rates": "Rates are by transition-state theory, from each named method's energies on r²SCAN+rVV10's structures, with a value for each temperature. The spread is the range of the methods' logarithms. rev-vdW-DF2 and optB88-vdW are close kin, so their agreement shows little. Gases are ideal, with their translation, rigid rotation, symmetry number and spin. Estimated vibrations come from a rule of ours, which turns a gas's rigid motions into soft vibrations and is fitted to calculated ones, so their prefactors are only typical ones. On 919 calculated states, most of them outside that fit, it misses the free energy's thermal part by 12% on average (about 13-fold in a rate at 280 °C), and by far more with bulky ligands, so it's shifted to match a like calculated state where there is one. For a bulky precursor that is bonded or reacting on an insulator's layer, that shift instead comes from fits of ours to how tightly its structure is held, made on about 4,000 calculated states. With each face left out in turn, they miss those states' thermal part by 5% on average (about threefold in a rate at 250 °C). They're less sure in the most crowded states, and at a top that is no saddle. Every site is taken to cover 0.2 nm², to match the calculated one, to ignore its neighbours and to trap each molecule that strikes it while it's empty. Desorption follows from that by detailed balance. “At once” marks a constant over kT/h, about 10¹³ s⁻¹, where this theory fails and no spread is given. A reaction's rate is how fast an unreacted site is converted for good, if that were its only reaction. A product can fall back until its by-product leaves, or until a further step uses it up, which is assumed to take a second. Only the time that a site spends unreacted is counted, so a rate can exceed that step's. The rate includes the wait for a molecule, so it can't exceed the collisions, and methods that all reach that limit may still differ on the barrier. Tunnelling, other conformers and a weakly bound molecule's free gliding are left out, so the spread isn't the whole error. These are single steps on an ideal face, and not rates of growth."}, "known_errors": ["This method's transition states missed our check against measurements: r²SCAN+rVV10 put 18 of 19, mostly of small molecules on silicon and metals, lower against the gas than experiments do, and was off by 0.38 eV on average (76% of their mean size, or 3.7 decades in a rate at 250 °C), and rev-vdW-DF2 by 0.30 eV (59%). A second check judged r²SCAN+rVV10's mean errors by pass marks that we fixed beforehand. Its measurements are mostly of small molecules, and its desorptions mostly of weakly bound ones, near 200 K. The 55 free-energy barriers to desorption from metals were 22% off, mostly too high, which passes, but is no better than guessing one value for all (rev-vdW-DF2 was 30% off, mostly too low, and misses). Without Au and Ag r²SCAN+rVV10's error is 32%, which would miss. The 31 on bare oxides and graphite were 18% off, which passes (rev-vdW-DF2 was 29% off, and misses). The 20 prefactors of desorption were 1.5 decades off, mostly too high, which only just passes, but is no better than guessing one value for all. The 16 free-energy barriers to a first reaction on metals were 26% off, mostly too low, which misses (rev-vdW-DF2 was 26% off, mostly too low, and misses). The 14 free-energy barriers to a layer's decomposition on metals were 51% off, mostly too high, which misses, and is no better than guessing one value for all (rev-vdW-DF2 was 50% off, and misses). The worst was four times too high, in a perfect layer that left its fragments no free site, and 3 more layers gave no value. The 10 chances that a precursor reacts at a collision were 4.2 decades off, too high in 8, which misses, and is no better than guessing one value for all (rev-vdW-DF2 was 4.0 decades off, too high in 8, and misses). About half of those references are our estimates from the dose that saturates a face, whereas the calculation is for its best site. The 12 chances that H₂ or CH₄ reacts at a collision with a metal were 1.6 decades off, too high in 12, which passes (rev-vdW-DF2 was 1.0 decades off, too high in 10, and passes). The 43 full layers' densities were 27% off, which misses. On metals the outcome was right for 42 of 43 molecules that react on heating, and 18 of 27 that leave whole, which misses. Another 5 of its slowest cases hadn't ended. No rate was checked for a precursor of Mo, Ru or Hf, on a native oxide, or for any precursor on a layer.", "The layer is one packing in a small periodic cell, on an ideal slab, and a missing molecule repeats in every cell. A real layer has a range of gaps, and boundaries and dirt, and can spread aside to make room. A co-reactant can also change it, as by hydrolysing a silane's remaining ligands. So these numbers don't say whether a real film grows. No barrier in a layer has been checked against a measurement.", "Forty cases on layers were searched again, from another seed and with twice the effort. In r²SCAN+rVV10, 76 bound states moved by 0.06 eV on average (5% of the binding), and three were lower by 0.2 to 0.9 eV. 126 reactions' tops moved by 0.15 eV (13% of their mean distance from the gas's level): 12 were lower by 0.2 to 1.3 eV, and 14 higher by 0.2 to 1.0. So the fastest rate at 250 °C moved over a hundredfold on 17 of 75 faces. Both searches share their potentials and their rules for sites, and can miss the same path.", "Outside the rates, energies are electronic ones, extrapolated to no smearing, with no zero-point, thermal or entropy terms and no spin–orbit coupling. They hold for this slab and coverage, and the slab's size wasn't varied for this case.", "These are calculated steps on ideal slabs, and no forecast of whether or where a film grows, even where the methods agree. A rule that we built on such steps called 22 of 50 published cases of selective deposition rightly (44%), where always saying “no selectivity” gets 25.", "The SiOCH slab may not be in its lowest form. "], "doubts": ["This is one patch of 1.5 nm² of one glass, whose sites differ from each other and from other patches'. It has strained small rings, and hollows about 5 Å deep. Its methyls are all on top, where a real low-k film also has them inside, and often pores."], "on_the_full_layer": {"the_layer_alone": {"room_above_the_roomiest_site_Å": 6.0, "gap_eV": {"r²SCAN+rVV10": 3.83, "HSE06-D3(BJ)": 4.71}, "band_edges_from_the_vacuum_eV": {"r²SCAN+rVV10": {"highest_filled": -5.03, "lowest_empty": -1.2}, "HSE06-D3(BJ)": {"highest_filled": -5.71, "lowest_empty": -1.0}}, "dipole_e_Å": 0.03}, "binding": {"value": {"quantity": "adsorption energy of the whole precursor, which is negative where it binds", "eV": {"r²SCAN+rVV10": -0.7, "HSE06-D3(BJ)": -0.8, "optB88-vdW": -0.93, "rev-vdW-DF2": -0.64, "ωB97M-V": -0.79}, "agreement": "The slab's 5 methods with dispersion agree on the sign, and span 0.29 eV, or 41% of r²SCAN+rVV10's value."}, "held_by": "no bond or hydrogen bond, going by distances", "shortest_distances_Å": {"its H to the face's O": 2.33}, "height_of_its_Ru_above_the_undisturbed_layer's_highest_heavy_atom_Å": 0.2, "bader_charge_of_the_bound_molecule_e": 0.0}, "reactions": [{"sort": "exchange of its NC₄H₄ with the face's O–H", "equation": "O–H* + Ru(EtCp)(NC₄H₄) → O–Ru(EtCp)* + pyrrole"}, {"sort": "an attack across the Si–O bond that anchors the inhibitor", "equation": "O–[C₄H₁₂NSi]* + Ru(EtCp)(NC₄H₄) → O–Ru(NC₄H₄)* + [C₄H₁₂NSi]EtCp"}], "not_searched": ["The clean face's reaction O–H* + Ru(EtCp)(NC₄H₄) → O–Ru(NC₄H₄)* + EtCpH wasn't searched here."], "rates": {"celsius": [150, 250, 350], "gas_pressure_Pa": 10, "log10_collisions_with_a_site_per_second": [4.2, 4.2, 4.1], "the_whole_molecule": {"vibrations": "estimated", "entropy_of_adsorption_J_per_mol_K_at_250_C_and_1_bar": -192, "desorption": {"log10_prefactor_per_second_at_250_C": 18.0, "arrhenius_activation_energy_eV_at_250_C": {"r²SCAN+rVV10": 0.58, "rev-vdW-DF2": 0.53, "optB88-vdW": 0.81, "HSE06-D3(BJ)": 0.68, "ωB97M-V": 0.68}, "log10_rate_constant_per_second": {"r²SCAN+rVV10": [11.0, 12.3, "at once"], "rev-vdW-DF2": [11.6, 12.9, "at once"], "optB88-vdW": [8.2, 10.1, 11.4], "HSE06-D3(BJ)": [9.8, 11.4, 12.4], "ωB97M-V": [9.9, 11.4, 12.5], "spread": [3.4, 2.8, null]}}, "log10_share_of_sites_taken_if_it_did_not_react": {"r²SCAN+rVV10": [-6.8, -8.2, -9.1], "rev-vdW-DF2": [-7.4, -8.7, -9.6], "optB88-vdW": [-4.0, -6.0, -7.2], "HSE06-D3(BJ)": [-5.6, -7.2, -8.3], "ωB97M-V": [-5.7, -7.3, -8.4], "spread": [3.4, 2.7, 2.4]}}, "reactions": [{"equation": "O–H* + Ru(EtCp)(NC₄H₄) → O–Ru(EtCp)* + pyrrole"}, {"equation": "O–[C₄H₁₂NSi]* + Ru(EtCp)(NC₄H₄) → O–Ru(NC₄H₄)* + [C₄H₁₂NSi]EtCp, where the inhibitor's group is in square brackets", "note": "Its energy rises all the way to its products, with no transition state.", "vibrations": "estimated", "log10_rate_per_site_per_second_if_it_were_the_only_reaction": {"r²SCAN+rVV10": [-40.4, -31.8, -26.1], "rev-vdW-DF2": [-38.6, -30.3, -25.0], "optB88-vdW": [-38.8, -30.4, -24.8], "HSE06-D3(BJ)": [-41.8, -33.0, -27.7], "ωB97M-V": [-41.9, -33.9, -28.8], "spread": [3.3, 3.6, 4.0]}}]}}, "run_times": ["annealing of the layer with the learned potential PET-MAD and D3(BJ) (126 atoms): 526 s on 16 vCPUs (AMD EPYC).", "search for the precursor's poses on the layer with the learned potential PET-MAD and D3(BJ) (152 atoms): 1,104 s on 16 vCPUs (AMD EPYC).", "search for the precursor's reaction in the layer with the learned potential PET-MAD and D3(BJ), 2 runs (152 atoms): 3,306 to 3,773 s each on 16 vCPUs (AMD EPYC).", "r²SCAN+rVV10 relaxation of a molecule in the DFT code, with the learned potential PET-MAD choosing the steps, 2 runs (26 to 34 atoms): 63 to 90 s each on 16 vCPUs (AMD EPYC, Intel Xeon).", "r²SCAN+rVV10 single point of a molecule in the DFT code, with a search for lower electronic states, 2 runs (26 to 34 atoms): 61 s each on 16 vCPUs (AMD EPYC, Intel Xeon).", "r²SCAN+rVV10 relaxation, with the learned potential PET-MAD choosing the steps, 11 runs (118 to 152 atoms): 32 to 333 s each on 16 vCPUs (AMD EPYC, Intel Xeon).", "anneals by molecular dynamics, and relaxations with a learned potential, and not DFT, 3 runs (152 atoms): 81 to 110 s each on one shared H100.", "r²SCAN+rVV10 single point, with a search for lower electronic states, 8 runs (118 to 152 atoms): 73 to 481 s each on 16 vCPUs (AMD EPYC, Intel Xeon).", "r²SCAN+rVV10 search for a saddle in the DFT code, with the learned potential PET-MAD choosing the steps, 2 runs (152 atoms): 569 to 831 s each on 16 vCPUs (Intel Xeon).", "r²SCAN+rVV10 relaxation of a molecule in the DFT code, with the learned potential PET-MAD choosing the steps (10 atoms): 19 s on 8 vCPUs (AMD EPYC).", "r²SCAN+rVV10 single point of a molecule in the DFT code, with a search for lower electronic states (10 atoms): 22 s on 8 vCPUs (AMD EPYC).", "rev-vdW-DF2 single point, with a search for lower electronic states (126 atoms): 60 s on 16 vCPUs (AMD EPYC).", "optB88-vdW single point, with a search for lower electronic states (126 atoms): 51 s on 16 vCPUs (AMD EPYC).", "HSE06-D3(BJ) single point, with a search for lower electronic states (126 atoms): 17 s on one H200.", "ωB97M-V single point, with a search for lower electronic states (126 atoms): 25 s on one H200.", "rev-vdW-DF2 single point of a molecule in the DFT code, with a search for lower electronic states, 2 runs (26 to 34 atoms): 25 to 41 s each on 16 vCPUs (AMD EPYC, Intel Xeon).", "optB88-vdW single point of a molecule in the DFT code, with a search for lower electronic states, 2 runs (26 to 34 atoms): 27 to 53 s each on 16 vCPUs (AMD EPYC, Intel Xeon).", "HSE06-D3(BJ) single point of a molecule in the DFT code, with a search for lower electronic states, 2 runs (26 to 34 atoms): 43 to 116 s each on 16 vCPUs (AMD EPYC, Intel Xeon).", "ωB97M-V single point of a molecule in the DFT code, with a search for lower electronic states, 2 runs (26 to 34 atoms): 152 to 161 s each on 16 vCPUs (AMD EPYC).", "rev-vdW-DF2 single point of a molecule in the DFT code, with a search for lower electronic states (10 atoms): 23 s on 8 vCPUs (AMD EPYC).", "optB88-vdW single point of a molecule in the DFT code, with a search for lower electronic states (10 atoms): 16 s on 8 vCPUs (AMD EPYC).", "HSE06-D3(BJ) single point of a molecule in the DFT code, with a search for lower electronic states (10 atoms): 21 s on 8 vCPUs (AMD EPYC).", "ωB97M-V single point of a molecule in the DFT code, with a search for lower electronic states (10 atoms): 70 s on 8 vCPUs (AMD EPYC).", "rev-vdW-DF2 single points on 7 structures in the DFT code, with a search for lower electronic states (152 atoms): 871 s on 16 vCPUs (Intel Xeon).", "optB88-vdW single points on 7 structures in the DFT code, with a search for lower electronic states (152 atoms): 463 s on 16 vCPUs (Intel Xeon).", "HSE06-D3(BJ) single points on 7 structures in the DFT code, with a search for lower electronic states (152 atoms): 1,628 s on 16 vCPUs (AMD EPYC).", "a run of the DFT code that needed more memory (152 atoms): 1,597 s on 16 vCPUs (AMD EPYC).", "ωB97M-V single points on 7 structures in the DFT code, with a search for lower electronic states (152 atoms): 12,039 s on 32 vCPUs (Intel Xeon)."]}